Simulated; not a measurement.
{"step": "CH3O* → HCHO* + H*", "face": "Al₃Sc(111)", "about": "Part of a network of reactions for the thermal atomic layer deposition of Al3Sc on itself. The slab was cut from the crystal at rev-vdW-DF2's lattice (a = 4.094 Å), and is 7.3 Å thick, with its lowest 50% of atoms held and Al and Sc outermost. In rev-vdW-DF2 it had the lowest surface energy of 9 endings of 5 low-index faces that aren't polar, each in its smallest cell, at chemical potentials midway between those of the film's equilibria with its two neighbouring solids. In rev-vdW-DF2's tests of this slab with Cl, CO and an adatom, a finer k-mesh than the energies' moved an energy of adsorption by up to 0.03 eV (2.3%), a wider cell (where the site was the same) by 0.04 eV (2.8%), and more held layers by 0.11 eV (7.6%), where the percentages are of those energies' mean size.", "method": "Plane-wave PAW DFT in our DFT code. rev-vdW-DF2 made the structures and vibrations, from starts that learned potentials proposed, and r²SCAN+rVV10, optB88-vdW and RPBE are single points on those structures. optB88-vdW is close kin to rev-vdW-DF2, so their agreement shows little, and RPBE has no dispersion, so it binds large fragments too weakly. A star marks what is adsorbed. Each fragment is alone in its cell on a clean face, where a film that grows is crowded and rough. Energies are electronic, with no zero-point energy unless they say so. The slab is Al48Sc16, with its lowest 32 atoms held, in a cell of 1.16 nm² by 22.5 Å, with a dipole correction. Its k-mesh is 2×2 shifted for structures and 3×3 shifted for energies, which are extrapolated from a Gaussian smearing of 0.2 eV. Each energy had a search for lower electronic states. rev-vdW-DF2's also tested for a magnet, and the other methods have spin only where it found one. Wavenumbers are with the slab held still, so by the reduced mass the stretch of a bond to one of its atoms is too low, by up to about half where that atom is much the lighter. Reactants and products are each at their lowest found, and apart, from runs that aren't among those timed here. Atoms count as bonded within 1.22 times the sum of their covalent radii plus 0.1 Å, and hollows of different stacking aren't told apart.", "search": "The learned potential PET-MAD began 18 scans and 40 guesses with the bonds half made, and refined the lowest, which it also tried at 24 other places. Another learned potential climbed from 32 copies of the lowest tops. DFT tried 2 of the lowest paths, and a lower one may exist. Moves between sites and conformers are taken to be faster than the step. One calculator jumped between all these structures, which is the likely cause of any warning on its trajectory's energy.", "known_errors": ["Against 15 barriers of small molecules on Ru, Rh, Ir and NiAl, derived from measurements (three are those of functionals that match molecular beams, one of them RPBE), the mean absolute error was 0.41 eV (46% of the mean size) in rev-vdW-DF2, 0.50 (55%) in r²SCAN+rVV10, 0.35 (39%) in optB88-vdW and 0.16 (18%) in RPBE. On average rev-vdW-DF2 put the 7 from the gas 0.56 eV (77%) too low, the 5 splittings on the surface 0.29 eV (31%) too low and the 3 recombinations 0.28 eV (22%) too high. In rev-vdW-DF2, 29 differences between them of over 0.2 eV (0.87 on average) were 58% off, and 86% had the right sign. So rev-vdW-DF2 missed our pass mark (0.2 eV and 25%, with differences under 50% off and 85% right in sign). RPBE met it. Trends between faces are barely tested. No measured case had a halogen, a precursor or a large ligand, or was on Mo or a silicide.", "A random 162 steps were searched again on PET-MAD alone, about three times as hard and from another seed. In rev-vdW-DF2 its top was over 0.1 eV lower (about 14% of a typical barrier) in 24, and that much higher in 11. Only 10 of the lower ones were converged saddles that lead to the products, and those were at most 0.5 eV lower.", "As a test of the program alone, VASP made r²SCAN+rVV10 single points on the same structures for 1099 steps of smaller fragments without spin. Its barriers differed from our DFT code's by a mean 0.004 eV (0.6% of their mean size), and by at most 0.03."], "outcome": "The top is a saddle that was converged on DFT's forces, with a negative curvature along its mode. DFT relaxations from its two sides gave the structures before and after it. Those could stop at 0.05 eV/Å, so either may be a shelf and no true minimum.", "top_above_the_reactants_eV": {"rev-vdW-DF2": 1.27, "r²SCAN+rVV10": 1.36, "optB88-vdW": 1.3, "RPBE": 1.41, "range": "0.14 eV, 10% of their mean size (0.09 eV without RPBE)"}, "reaction_energy_eV": {"rev-vdW-DF2": 0.29, "r²SCAN+rVV10": 0.26, "optB88-vdW": 0.29, "RPBE": 0.42, "range": "0.16 eV, 51% of their mean size (0.03 eV without RPBE)", "signs": "agree"}, "rates": {"about": "By transition-state theory, at kT/h over the highest in free energy of the top and the two sides, with no tunnelling, diffusion or count of equivalent paths. Where two fragments meet, a constant is per site, and is to be multiplied by both coverages. The adsorbate's atoms vibrate harmonically on a rigid slab, with imaginary modes and those under 50 cm⁻¹ raised to that, which understates the entropy of what is loosely bound.", "°C": [200, 300, 400], "forward": {"rev-vdW-DF2_zero_point_change_to_the_top_eV": -0.19, "rev-vdW-DF2_prefactor_over_the_top_at_300_°C_per_s": "1.4e+12", "log10_rate_constant_per_s": {"rev-vdW-DF2": [0.6, 2.7, 4.1], "r²SCAN+rVV10": [-0.3, 1.9, 3.5], "optB88-vdW": [0.3, 2.4, 3.9], "RPBE": [-0.9, 1.4, 3.0], "range": [1.5, 1.3, 1.1], "range_without_RPBE": [0.9, 0.8, 0.6]}}, "backward": {"rev-vdW-DF2_zero_point_change_to_the_top_eV": -0.02, "rev-vdW-DF2_prefactor_over_the_top_at_300_°C_per_s": "1.0e+13", "log10_rate_constant_per_s": {"rev-vdW-DF2": [2.8, 4.6, 5.9], "r²SCAN+rVV10": [1.5, 3.5, 5.0], "optB88-vdW": [2.4, 4.3, 5.6], "RPBE": [2.6, 4.5, 5.8], "range": [1.3, 1.1, 0.9], "range_without_RPBE": [1.3, 1.1, 0.9]}}}, "in_rev-vdW-DF2": {"apart": {"CH3O*": "O to 2 Al and 1 Sc", "HCHO*": "C to 1 Al and 1 Sc; O to 1 Al and 1 Sc", "H*": "H to 2 Al and 1 Sc"}, "along_the_path": {"before": {"eV_against_the_top_on_the_structures_mesh": -1.25, "parting_C1–H4_Å": 1.1, "bonded": "O to 2 Al and 1 Sc"}, "top": {"eV_against_the_top_on_the_structures_mesh": 0.0, "parting_C1–H4_Å": 1.72, "bonded": "C to 1 Sc; H to 1 Al and 1 Sc; O to 2 Al and 1 Sc"}, "after": {"eV_against_the_top_on_the_structures_mesh": -0.44, "parting_C1–H4_Å": 2.8, "bonded": "C to 1 Sc; H to 2 Al and 1 Sc; O to 2 Al and 1 Sc"}}, "at_the_top": {"bonds_to_the_slab_Å": {"C1–Sc(s)": [2.33], "H4–Al(s)": [1.92], "H4–Sc(s)": [1.95], "O5–Al(s)": [1.95, 2.0], "O5–Sc(s)": [2.25]}, "own_bonds_Å": {"C1–H2": 1.09, "C1–H3": 1.1, "C1–O5": 1.43}, "bader_charge_e": -1.69, "bader_charges_e": {"C1": 0.19, "H2": 0.04, "H3": 0.04, "H4": -0.49, "O5": -1.46}, "work_function_eV": {"clean": 4.43, "with_it": 4.19}, "d_band_centre_of_the_bonded_atoms_when_clean_eV": 1.95, "largest_move_of_a_slab_atom_Å": 0.14, "wavenumbers_cm-1": "894i 195 213 297 338 387 559 720 859 1062 1138 1349 1412 2966 3061", "structure_Å": "C1 0.00 0.00 2.03; H2 -0.78 -0.28 2.75; H3 0.95 0.27 2.51; H4 -1.22 0.91 1.23; O5 0.20 -1.03 1.06; Sc(s) 0.20 0.90 -0.11; Al(s) -2.66 0.91 -0.04; Al(s) -1.25 -1.70 -0.07; Al(s) 1.79 -1.59 -0.02"}}, "run_times": ["a search for a fragment's poses with the learned potential PET-MAD (69 atoms): 199 s on 16 vCPUs (AMD EPYC).", "a search for a step's saddles with the learned potential PET-MAD (69 atoms): 708 s on 16 vCPUs (Intel Xeon).", "rev-vdW-DF2 search for a saddle and its ends in our DFT code, with the learned potential PET-MAD choosing the steps (69 atoms): 895 s on 16 vCPUs (Intel Xeon).", "rev-vdW-DF2 relaxation of a slab in our DFT code (64 atoms): 17 s on 16 vCPUs (AMD EPYC).", "rev-vdW-DF2 single point on a slab in our DFT code, with a search for lower electronic states, 3 runs (64 to 69 atoms): 12 to 226 s each on 16 vCPUs (AMD EPYC).", "r²SCAN+rVV10 single point on a slab in our DFT code, with a search for lower electronic states, 2 runs (64 to 69 atoms): 69 to 91 s each on 16 vCPUs (AMD EPYC, Intel Xeon).", "optB88-vdW single point on a slab in our DFT code, with a search for lower electronic states, 2 runs (64 to 69 atoms): 29 to 57 s each on 16 vCPUs (AMD EPYC, Intel Xeon).", "RPBE single point on a slab in our DFT code, with a search for lower electronic states, 2 runs (64 to 69 atoms): 19 to 25 s each on 16 vCPUs (AMD EPYC).", "searches for saddles and their ends with a learned potential, and not DFT (69 atoms): 24 s on one shared H100.", "rev-vdW-DF2 force constants of an adsorbate by finite differences in our DFT code (69 atoms): 531 s on 16 vCPUs (Intel Xeon)."]}